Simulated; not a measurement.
{"formula": "Y2Sc2Ge2N", "space_group": "I4/mmm", "property": "magnetic moments under pressure", "method": {"name": "r²SCAN, from cells of slightly less and more volume with the shape and atoms relaxed, at 0 K", "program": "dft", "known_error": "In our tests of r²SCAN on three strongly magnetic metals, the net moment's fall with pressure was within 12% of the measured one in two of them, but three times too small in YFe₂, and in 29 crystals whose d ln m/d ln V was 1 or more, another meta-GGA found no magnetic order in half, and typically differed by a factor of two in the rest."}, "caution": "The crystal's structure or ground state is in some doubt; see the notes after the results.", "values": {"log_moment_slope_with_log_volume": 1.27, "hydrostatic_bulk_modulus_GPa": 98.6}, "structure": {"cell": {"a": 4.293, "c": 15.18}, "sites": [["Y", "4e", 0, 0, 0.1678], ["Sc", "4c", 0, 0.5, 0], ["Ge", "4e", 0, 0, 0.367], ["N", "2a", 0, 0, 0]], "relaxed_in": "r²SCAN", "starting_structure": "a guess, made by putting other elements into another crystal's structure, and relaxing or resizing it with learned potentials"}, "ground_state": {"method": "r²SCAN", "program": "dft", "energy_above_hull_meV_per_atom": 0, "magnetic_order": "ferromagnetic", "kind_of_order_is_decided_in_this_method": false}, "notes_on_the_results": {"notes": ["With 2% less and more volume (steps of 0.02 in ln V), and the shape and atoms relaxed, in the same magnetic order, the pressure changes by +2.06 and −1.89 GPa, which is a bulk modulus of 98.6 GPa. Each 1% of volume changes a by 0.30% and c by 0.40%.", "The integral of the spin density's size, which is 0.14 μB per atom, changes by −2.35% when squeezed and by +2.72% when stretched, so d ln m/d ln V is 1.27. The net moment changes by −0.014 and +0.016 μB per formula unit.", "The remaining notes are on the crystal's structure and ground state.", "The magnetic order is undecided, since the lowest states are too close to rank with confidence. DFT often gives a metal weak moments that the real one lacks, so this one's may not be real."]}, "run_times": {"this_property": ["r²SCAN relaxation in a fixed cell, 5 runs (7 atoms, 800 k-points, spin-polarised): from 8 s to 38 s (both of those: 1 step) on 16 vCPUs, summing to 1.7 min."]}}